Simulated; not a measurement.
{"formula": "Sn4AsTe3", "space_group": "P4/mmm", "property": "Bader charges", "method": {"name": "r²SCAN+rVV10, with Bader's analysis of the density", "program": "our DFT code", "known_error": "In our tests on over 100 crystals, our DFT code's and VASP's mean charges of an element differed by 0.01 e in the median, and by about 0.3 e at most, in perchlorates, where our DFT code's match a calculation with all the electrons."}, "notes": ["A Bader charge is not an oxidation state: in a salt it's usually smaller, and in an alloy it also counts how the atoms share the space.", "Our own script averages the atoms' charges, and gives any maximum of the density on a bond between two like atoms of a non-metal or metalloid to those atoms.", "Electrons between the atoms, as in an electride, count as an atom's unless the density has a maximum there.", "The values leave out spin–orbit coupling."], "structure": {"cell": {"a": 4.351, "c": 12.456}, "sites": [["Sn", "1a", 0, 0, 0], ["Sn", "1b", 0, 0, 0.5], ["Sn", "2h", 0.5, 0.5, 0.228], ["As", "1c", 0.5, 0.5, 0], ["Te", "1d", 0.5, 0.5, 0.5], ["Te", "2g", 0, 0, 0.2501]], "relaxed_in": "r²SCAN+rVV10", "starting_structure": "a calculated one from the Alexandria database"}, "values": {"mean_charges_e": {"Sn": 0.68, "As": -0.8, "Te": -0.64}, "mean_basin_volumes_Å3": {"Sn": 24.8, "As": 29.7, "Te": 35.6}}, "ground_state": {"method": "r²SCAN+rVV10", "program": "our DFT code", "energy_above_hull_meV_per_atom": 57, "magnetic_order": "none"}, "run_times": {"this_property": ["Our DFT code, r²SCAN+rVV10 single point with Bader charges (8 atoms, 384 k-points): 16 s on 4 vCPUs (AMD EPYC)."]}}